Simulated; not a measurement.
{"formula": "Sc8Zr", "space_group": "Fmm2", "property": "a calculation that gave no result", "of": {"calculation": "a calculation of field gradients", "settings": {"element": "Sc", "spin_orbit": false}}, "method": {"name": "a calculation of field gradients, for the crystal as relaxed in r²SCAN", "program": "dft"}, "notes": ["The remaining notes are on the crystal's structure and ground state.", "r²SCAN can give a metal moments that are too large, or that the real one lacks, and can choose the wrong order."], "caution": "The crystal's structure or ground state is in some doubt; see the notes after the results.", "structure": {"cell": {"a": 4.766, "b": 14.299, "c": 13.095}, "sites": [["Sc", "4a", 0, 0, 0], ["Sc", "4a", 0, 0, 0.3298], ["Sc", "8c", 0, 0.1632, 0.1623], ["Sc", "8c", 0, 0.1649, 0.8303], ["Sc", "8c", 0, 0.166, 0.5014], ["Zr", "4a", 0, 0, 0.663]], "relaxed_in": "r²SCAN", "starting_structure": "a calculated one from the Alexandria database"}, "ground_state": {"method": "r²SCAN", "program": "dft", "energy_above_hull_meV_per_atom": 69, "magnetic_order": "ferromagnetic"}, "notes_on_the_results": {"notes": ["The electrons settled in another state when they were calculated again.", "The remaining notes are on the crystal's structure and ground state.", "The crystal's structure is within 0.1 Å of space group Fmmm.", "The crystal's relaxation began in space group I4/mmm with 9 atoms in the primitive cell, and didn't keep that symmetry.", "Another structure of this formula, one from our own calculations in space group Cm, lies 62 meV per atom below the crystal."]}, "run_times": {"this_calculation": ["r²SCAN single point with electric field gradients, 3 runs (9 atoms, spin-polarised): from 5.2 min (900 k-points) to 9.5 min (2,187 k-points) on 16 vCPUs (AMD EPYC), summing to 21 min."]}}